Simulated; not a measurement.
{"formula": "HgSc(CO3)2", "space_group": "P-1", "property": "band gap under pressure", "method": {"name": "r²SCAN, from cells of slightly less and more volume with the shape and atoms relaxed, at 0 K", "program": "dft", "known_error": "In our tests of r²SCAN on nine mostly stiff crystals without moments, the gap's dE/d ln V was on average 1.0 eV from the measured one and its dE/dP 7 meV per GPa, though a soft crystal's error per GPa can be many times that."}, "notes": ["The slopes leave out spin–orbit coupling, which can change them.", "The remaining notes are on the crystal's structure and ground state.", "The gap in r²SCAN is typically 20 to 30% too narrow, by our tests."], "caution": "Some of these results are doubtful; see the notes after them.", "structure": {"cell": {"a": 6.165, "b": 6.37, "c": 6.583, "alpha": 74.79, "beta": 88.84, "gamma": 80.32}, "sites": [["Hg", "2i", 0.1175, 0.0887, 0.3479], ["Sc", "2i", 0.3146, 0.3433, 0.7747], ["C", "2i", 0.1992, 0.5942, 0.2893], ["C", "2i", 0.4336, 0.8166, 0.8083], ["O", "2i", 0.0219, 0.627, 0.181], ["O", "2i", 0.238, 0.4331, 0.4565], ["O", "2i", 0.3371, 0.6647, 0.7837], ["O", "2i", 0.3416, 0.0168, 0.7559], ["O", "2i", 0.3413, 0.7225, 0.2322], ["O", "2i", 0.3624, 0.2343, 0.1126]], "relaxed_in": "r²SCAN", "starting_structure": "a guess, made by putting other elements into another crystal's structure, and relaxing or resizing it with learned potentials"}, "values": {"gap_slope_with_pressure_meV_per_GPa": null, "gap_slope_with_log_volume_eV": null, "least_direct_gap_slope_with_log_volume_eV": null, "hydrostatic_bulk_modulus_GPa": 68.2}, "ground_state": {"method": "r²SCAN", "program": "dft", "energy_above_hull_meV_per_atom": 0, "band_gap_eV": 2.88, "band_gap_with_spin_orbit_eV": 2.88, "magnetic_order": "none"}, "notes_on_the_results": {"notes": ["With 2% less and more volume (steps of 0.02 in ln V), and the shape and atoms relaxed, the pressure changes by +1.40 and −1.32 GPa, which is a bulk modulus of 68.2 GPa. Each 1% of volume changes a by 0.07%, b by 0.19% and c by 0.71%, and the angles too.", "The r²SCAN gap changes by +28 meV when squeezed and by −43 meV when stretched. Those make no single slope. The squeezed side alone gives a dE/d ln V of −1.42 eV and the stretched side −2.13, and neither counts as a result.", "The least direct gap changes by +52 meV when squeezed and by −62 meV when stretched. Those make no single slope. The squeezed side alone gives a dE/d ln V of −2.59 eV and the stretched side −3.11, and neither counts as a result."]}, "run_times": {"this_property": ["r²SCAN relaxation in a fixed cell, 9 runs (20 atoms, 180 k-points): from 25 s (4 steps) to 2.7 min (7 steps) on 16 vCPUs (Intel Xeon), summing to 10 min.", "r²SCAN single point with band energies, 3 runs (20 atoms, 48 k-points): from 8 s to 14 s (both of those: bands at 97 k-points) on 16 vCPUs (Intel Xeon), summing to 33 s.", "Together these used 2.9 vCPU-hours."]}}